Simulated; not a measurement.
{"material": "monolayer WSe₂ on RuAl(110)", "family": "contacts to monolayer semiconductors", "design": {"channel": "WSe2", "contact": "RuAl", "face": null}, "system": "monolayer WSe₂ on RuAl(110)", "channel": "WSe₂", "contact": "RuAl", "contact_structure": "B2", "contact_face": "(110)", "method": "One unstrained sheet on a slab of the contact, relaxed in r²SCAN+rVV10 by our DFT code, with 0.1 eV of Gaussian smearing, from a structure that the learned potential PET-MAD had chosen and relaxed. The free sheet's HSE06 band edges, with spin–orbit shifts from r²SCAN in VASP, are placed by the electrostatic potential at the sheet's innermost atoms. The values are the cells' weighted mean.", "check_against_measurements": {"summary": "Against published spectra of 18 monolayers on clean conductors (such as those of Bruix et al.), hole barriers were 0.20 eV off (root mean square, and 0.64 at worst), and the change from one channel to another 0.13 eV off, while three monolayer transistors' electron barriers (Xing et al. and Liu et al.) were 0.16 to 0.63 eV under the calculated ones. The change from one contact to another is much less sure: in those spectra it was 0.23 eV off, no better than predicting no change (0.20), and in devices, mostly of thicker flakes that were calculated as one sheet, it was 0.34 eV off against 0.42, a gain that rests on one laboratory's series, with only 5 of 14 large calculated changes measured at half their size or more. One more measured contact gave no result, as its relaxation didn't settle. A later comparison, with one spectrum each of MoSSe, WSSe, PtTe₂, phosphorene, arsenene and PbI₂ (such as that of Sakano et al.), was worse: their hole barriers were 0.38 eV off (0.73 for phosphorene), and a change of channel 0.41 eV, against 0.73 for predicting none. Beyond those, only the dichalcogenides of Mo and W, PtSe₂, InSe and GaSe were compared. The other properties, the metallic compounds and most of the other contacts weren't.", "properties": {"electron barrier": {"bar": "missed, with an error of 0.23 eV in a change of contact in spectra, against 0.20 for predicting no change, though it met the bar in devices and, over all the spectra, for a change of channel", "least_change_taken_as_resolved": "0.45 eV"}, "hole barrier": {"bar": "missed, with an error of 0.23 eV in a change of contact in spectra, against 0.20 for predicting no change, though it met the bar in devices and, over all the spectra, for a change of channel", "least_change_taken_as_resolved": "0.45 eV"}}, "failed": {"a barrier's change between two contacts, against spectra": "an error in a change of 0.23 eV, against a bar of 0.40 and 0.20 for predicting no change, though it beat that against devices"}}, "limits": "This is an ideal, clean and static contact to an undoped sheet, unlike a metal that is evaporated straight onto one. The free sheet's edges are moved rigidly, which leaves out the contact's screening of the gap and the mixing of their states. Barriers read from transistors can be far lower. Only pure Fe, Co and Ni have spin, and no charge density wave is looked for. The sheet can shift one thin slab's work function by up to about 0.3 eV.", "caution": "Some of these results are doubtful; see the notes after them.", "definitions": "The electron barrier is the sheet's conduction edge less the Fermi level, and the hole barrier the Fermi level less its valence edge. The spacing is between the two facing planes of atoms. The work of separation parts the two without letting either relax.", "free_sheet": {"structure": "2H", "lattice_A": [3.299, 3.299], "ionisation_energy_eV": 5.229, "electron_affinity_eV": 3.48}, "values": {"electron_barrier_eV": 0.849, "hole_barrier_eV": 0.9, "work_function_of_slab_underside_eV": 4.847, "vacuum_level_change_on_adding_sheet_eV": -0.545, "rigid_work_of_separation_J_per_m2": 1.163, "spacing_between_outer_planes_A": 2.573}, "cells": [{"contact_thickness": "5 planes", "contact_strains": [0.045, -0.0401], "area_A2": 75.39, "weight": 0.5, "values": {"electron_barrier_eV": 0.857, "hole_barrier_eV": 0.893, "work_function_of_slab_underside_eV": 4.849, "vacuum_level_change_on_adding_sheet_eV": -0.541, "rigid_work_of_separation_J_per_m2": 1.169, "spacing_between_outer_planes_A": 2.573}, "largest_force_eV_per_A": 0.019, "structure_from_learned_potential": {"cell_A": [[0.0, 5.714, 0.0], [-13.195, 0.0, 0.0], [0.0, 0.0, 28.353]], "symbols": ["W", "Se", "Se", "W", "Se", "Se", "W", "Se", "Se", "W", "Se", "Se", "W", "Se", "Se", "W", "Se", "Se", "W", "Se", "Se", "W", "Se", "Se", "Ru", "Ru", "Ru", "Ru", "Ru", "Ru", "Al", "Al", "Al", "Al", "Al", "Al", "Ru", "Ru", "Ru", "Ru", "Ru", "Ru", "Al", "Al", "Al", "Al", "Al", "Al", "Ru", "Ru", "Ru", "Ru", "Ru", "Ru", "Al", "Al", "Al", "Al", "Al", "Al", "Ru", "Ru", "Ru", "Ru", "Ru", "Ru", "Al", "Al", "Al", "Al", "Al", "Al", "Ru", "Ru", "Ru", "Ru", "Ru", "Ru", "Al", "Al", "Al", "Al", "Al", "Al"], "positions_A": [[-18.426, 3.908, 19.686], [-18.433, 5.811, 21.353], [-18.376, 5.788, 17.972], [-20.071, 6.737, 19.653], [-20.079, 8.648, 21.343], [-20.1, 8.669, 18.036], [-15.142, 3.879, 19.653], [-15.136, 5.791, 21.343], [-15.115, 5.812, 18.036], [-16.789, 6.767, 19.686], [-16.78, 8.668, 21.353], [-16.838, 8.645, 17.971], [-11.824, 3.889, 19.66], [-11.829, 5.79, 21.346], [-11.892, 5.789, 17.989], [-13.477, 6.766, 19.694], [-13.481, 8.674, 21.341], [-13.464, 8.642, 17.972], [-8.543, 3.91, 19.694], [-8.537, 5.818, 21.341], [-8.554, 5.786, 17.972], [-10.197, 6.743, 19.66], [-10.191, 8.647, 21.345], [-10.129, 8.646, 17.992], [-8.839, 2.859, 15.529], [-4.313, 2.851, 15.55], [-0.031, 2.859, 15.562], [-8.767, 0.002, 15.563], [-4.481, -0.006, 15.548], [0.046, 0.002, 15.534], [-11.0, 4.287, 15.37], [-6.605, 4.286, 15.379], [-2.191, 4.286, 15.367], [-10.993, 1.431, 15.37], [-6.608, 1.429, 15.367], [-2.194, 1.429, 15.379], [-10.996, 2.857, 13.334], [-6.598, 2.857, 13.334], [-2.199, 2.857, 13.334], [-10.996, 0.0, 13.334], [-6.598, 0.0, 13.334], [-2.199, 0.0, 13.334], [0.0, 4.285, 13.388], [-8.797, 4.285, 13.388], [-4.398, 4.285, 13.388], [0.0, 1.428, 13.388], [-8.797, 1.428, 13.388], [-4.398, 1.428, 13.388], [0.0, 2.857, 11.241], [-8.797, 2.857, 11.241], [-4.398, 2.857, 11.241], [0.0, 0.0, 11.241], [-8.797, 0.0, 11.241], [-4.398, 0.0, 11.241], [-2.199, 4.285, 11.223], [-10.996, 4.285, 11.223], [-6.598, 4.285, 11.223], [-2.199, 1.428, 11.223], [-10.996, 1.428, 11.223], [-6.598, 1.428, 11.223], [-2.199, 2.857, 9.12], [-10.996, 2.857, 9.12], [-6.598, 2.857, 9.12], [-2.199, 0.0, 9.12], [-10.996, 0.0, 9.12], [-6.598, 0.0, 9.12], [-4.398, 4.285, 9.115], [0.0, 4.285, 9.115], [-8.797, 4.285, 9.115], [-4.398, 1.428, 9.115], [0.0, 1.428, 9.115], [-8.797, 1.428, 9.115], [-4.398, 2.857, 7.02], [0.0, 2.857, 7.02], [-8.797, 2.857, 7.02], [-4.398, 0.0, 7.02], [0.0, 0.0, 7.02], [-8.797, 0.0, 7.02], [-6.598, 4.285, 7.0], [-2.199, 4.285, 7.0], [-10.996, 4.285, 7.0], [-6.598, 1.428, 7.0], [-2.199, 1.428, 7.0], [-10.996, 1.428, 7.0]]}, "structure_after_dft": {"cell_A": [[0.0, 5.714, 0.0], [-13.195, 0.0, 0.0], [0.0, 0.0, 28.353]], "symbols": ["W", "Se", "Se", "W", "Se", "Se", "W", "Se", "Se", "W", "Se", "Se", "W", "Se", "Se", "W", "Se", "Se", "W", "Se", "Se", "W", "Se", "Se", "Ru", "Ru", "Ru", "Ru", "Ru", "Ru", "Al", "Al", "Al", "Al", "Al", "Al", "Ru", "Ru", "Ru", "Ru", "Ru", "Ru", "Al", "Al", "Al", "Al", "Al", "Al", "Ru", "Ru", "Ru", "Ru", "Ru", "Ru", "Al", "Al", "Al", "Al", "Al", "Al", "Ru", "Ru", "Ru", "Ru", "Ru", "Ru", "Al", "Al", "Al", "Al", "Al", "Al", "Ru", "Ru", "Ru", "Ru", "Ru", "Ru", "Al", "Al", "Al", "Al", "Al", "Al"], "positions_A": [[-18.442, 3.892, 19.71], [-18.437, 5.799, 21.358], [-18.363, 5.779, 17.99], [-20.065, 6.739, 19.663], [-20.084, 8.627, 21.368], [-20.097, 8.667, 18.045], [-15.152, 3.882, 19.663], [-15.135, 5.77, 21.368], [-15.124, 5.811, 18.046], [-16.778, 6.748, 19.711], [-16.782, 8.657, 21.357], [-16.854, 8.636, 17.99], [-11.808, 3.889, 19.671], [-11.834, 5.779, 21.355], [-11.911, 5.791, 17.996], [-13.489, 6.741, 19.714], [-13.481, 8.668, 21.329], [-13.46, 8.634, 17.99], [-8.534, 3.884, 19.714], [-8.543, 5.812, 21.328], [-8.561, 5.777, 17.99], [-10.216, 6.745, 19.669], [-10.189, 8.635, 21.355], [-10.115, 8.648, 17.998], [-8.835, 2.838, 15.476], [-4.339, 2.853, 15.525], [-0.027, 2.871, 15.542], [-8.773, 0.015, 15.542], [-4.459, -0.005, 15.524], [0.041, -0.019, 15.479], [-10.974, 4.289, 15.348], [-6.613, 4.287, 15.359], [-2.208, 4.287, 15.347], [-11.018, 1.432, 15.347], [-6.589, 1.43, 15.347], [-2.186, 1.43, 15.36], [-10.996, 2.857, 13.308], [-6.598, 2.857, 13.308], [-2.199, 2.857, 13.308], [-10.996, 0.0, 13.308], [-6.598, 0.0, 13.308], [-2.199, 0.0, 13.308], [0.0, 4.285, 13.38], [-8.797, 4.285, 13.38], [-4.398, 4.285, 13.38], [0.0, 1.428, 13.38], [-8.797, 1.428, 13.38], [-4.398, 1.428, 13.38], [0.0, 2.857, 11.25], [-8.797, 2.857, 11.25], [-4.398, 2.857, 11.25], [0.0, 0.0, 11.25], [-8.797, 0.0, 11.25], [-4.398, 0.0, 11.25], [-2.199, 4.285, 11.204], [-10.996, 4.285, 11.204], [-6.598, 4.285, 11.204], [-2.199, 1.428, 11.204], [-10.996, 1.428, 11.204], [-6.598, 1.428, 11.204], [-2.199, 2.857, 9.106], [-10.996, 2.857, 9.106], [-6.598, 2.857, 9.106], [-2.199, 0.0, 9.106], [-10.996, 0.0, 9.106], [-6.598, 0.0, 9.106], [-4.398, 4.285, 9.151], [0.0, 4.285, 9.151], [-8.797, 4.285, 9.151], [-4.398, 1.428, 9.151], [0.0, 1.428, 9.151], [-8.797, 1.428, 9.151], [-4.398, 2.857, 7.047], [0.0, 2.857, 7.047], [-8.797, 2.857, 7.047], [-4.398, 0.0, 7.047], [0.0, 0.0, 7.047], [-8.797, 0.0, 7.047], [-6.598, 4.285, 6.984], [-2.199, 4.285, 6.984], [-10.996, 4.285, 6.984], [-6.598, 1.428, 6.984], [-2.199, 1.428, 6.984], [-10.996, 1.428, 6.984]]}}, {"contact_thickness": "6 planes", "contact_strains": [0.045, -0.0401], "area_A2": 75.39, "weight": 0.5, "values": {"electron_barrier_eV": 0.842, "hole_barrier_eV": 0.907, "work_function_of_slab_underside_eV": 4.845, "vacuum_level_change_on_adding_sheet_eV": -0.55, "rigid_work_of_separation_J_per_m2": 1.157, "spacing_between_outer_planes_A": 2.574}, "largest_force_eV_per_A": 0.034, "structure_from_learned_potential": {"cell_A": [[0.0, 5.714, 0.0], [-13.195, 0.0, 0.0], [0.0, 0.0, 30.465]], "symbols": ["W", "Se", "Se", "W", "Se", "Se", "W", "Se", "Se", "W", "Se", "Se", "W", "Se", "Se", "W", "Se", "Se", "W", "Se", "Se", "W", "Se", "Se", "Ru", "Ru", "Ru", "Ru", "Ru", "Ru", "Al", "Al", "Al", "Al", "Al", "Al", "Ru", "Ru", "Ru", "Ru", "Ru", "Ru", "Al", "Al", "Al", "Al", "Al", "Al", "Ru", "Ru", "Ru", "Ru", "Ru", "Ru", "Al", "Al", "Al", "Al", "Al", "Al", "Ru", "Ru", "Ru", "Ru", "Ru", "Ru", "Al", "Al", "Al", "Al", "Al", "Al", "Ru", "Ru", "Ru", "Ru", "Ru", "Ru", "Al", "Al", "Al", "Al", "Al", "Al", "Ru", "Ru", "Ru", "Ru", "Ru", "Ru", "Al", "Al", "Al", "Al", "Al", "Al"], "positions_A": [[-19.531, 3.878, 21.766], [-19.524, 5.79, 23.456], [-19.501, 5.811, 20.148], [-21.176, 6.766, 21.797], [-21.169, 8.667, 23.465], [-21.226, 8.644, 20.083], [-16.212, 3.888, 21.773], [-16.217, 5.789, 23.459], [-16.279, 5.789, 20.103], [-17.865, 6.765, 21.807], [-17.87, 8.674, 23.454], [-17.853, 8.642, 20.086], [-12.931, 3.91, 21.807], [-12.925, 5.817, 23.454], [-12.943, 5.786, 20.086], [-14.584, 6.743, 21.774], [-14.578, 8.647, 23.459], [-14.517, 8.645, 20.105], [-9.619, 3.908, 21.798], [-9.626, 5.811, 23.465], [-9.57, 5.787, 20.084], [-11.265, 6.737, 21.766], [-11.272, 8.647, 23.456], [-11.293, 8.669, 20.148], [-8.711, 2.851, 17.663], [-4.427, 2.859, 17.675], [-0.043, 2.859, 17.644], [-8.878, -0.006, 17.661], [-4.354, 0.002, 17.647], [0.031, 0.002, 17.675], [-11.003, 4.286, 17.49], [-6.589, 4.286, 17.478], [-2.203, 4.288, 17.481], [-11.006, 1.429, 17.478], [-6.592, 1.429, 17.489], [-2.196, 1.431, 17.482], [-10.996, 2.857, 15.446], [-6.598, 2.857, 15.446], [-2.199, 2.857, 15.446], [-10.996, 0.0, 15.446], [-6.598, 0.0, 15.446], [-2.199, 0.0, 15.446], [0.0, 4.285, 15.505], [-8.797, 4.285, 15.505], [-4.398, 4.285, 15.505], [0.0, 1.428, 15.505], [-8.797, 1.428, 15.505], [-4.398, 1.428, 15.505], [0.0, 2.857, 13.366], [-8.797, 2.857, 13.366], [-4.398, 2.857, 13.366], [0.0, 0.0, 13.366], [-8.797, 0.0, 13.366], [-4.398, 0.0, 13.366], [-2.199, 4.285, 13.326], [-10.996, 4.285, 13.326], [-6.598, 4.285, 13.326], [-2.199, 1.428, 13.326], [-10.996, 1.428, 13.326], [-6.598, 1.428, 13.326], [-2.199, 2.857, 11.209], [-10.996, 2.857, 11.209], [-6.598, 2.857, 11.209], [-2.199, 0.0, 11.209], [-10.996, 0.0, 11.209], [-6.598, 0.0, 11.209], [-4.398, 4.285, 11.243], [0.0, 4.285, 11.243], [-8.797, 4.285, 11.243], [-4.398, 1.428, 11.243], [0.0, 1.428, 11.243], [-8.797, 1.428, 11.243], [-4.398, 2.857, 9.122], [0.0, 2.857, 9.122], [-8.797, 2.857, 9.122], [-4.398, 0.0, 9.122], [0.0, 0.0, 9.122], [-8.797, 0.0, 9.122], [-6.598, 4.285, 9.09], [-2.199, 4.285, 9.09], [-10.996, 4.285, 9.09], [-6.598, 1.428, 9.09], [-2.199, 1.428, 9.09], [-10.996, 1.428, 9.09], [-6.598, 2.857, 7.002], [-2.199, 2.857, 7.002], [-10.996, 2.857, 7.002], [-6.598, 0.0, 7.002], [-2.199, 0.0, 7.002], [-10.996, 0.0, 7.002], [-8.797, 4.285, 7.0], [-4.398, 4.285, 7.0], [0.0, 4.285, 7.0], [-8.797, 1.428, 7.0], [-4.398, 1.428, 7.0], [0.0, 1.428, 7.0]]}, "structure_after_dft": {"cell_A": [[0.0, 5.714, 0.0], [-13.195, 0.0, 0.0], [0.0, 0.0, 30.465]], "symbols": ["W", "Se", "Se", "W", "Se", "Se", "W", "Se", "Se", "W", "Se", "Se", "W", "Se", "Se", "W", "Se", "Se", "W", "Se", "Se", "W", "Se", "Se", "Ru", "Ru", "Ru", "Ru", "Ru", "Ru", "Al", "Al", "Al", "Al", "Al", "Al", "Ru", "Ru", "Ru", "Ru", "Ru", "Ru", "Al", "Al", "Al", "Al", "Al", "Al", "Ru", "Ru", "Ru", "Ru", "Ru", "Ru", "Al", "Al", "Al", "Al", "Al", "Al", "Ru", "Ru", "Ru", "Ru", "Ru", "Ru", "Al", "Al", "Al", "Al", "Al", "Al", "Ru", "Ru", "Ru", "Ru", "Ru", "Ru", "Al", "Al", "Al", "Al", "Al", "Al", "Ru", "Ru", "Ru", "Ru", "Ru", "Ru", "Al", "Al", "Al", "Al", "Al", "Al"], "positions_A": [[-19.542, 3.886, 21.773], [-19.525, 5.777, 23.478], [-19.508, 5.819, 20.162], [-21.167, 6.755, 21.82], [-21.172, 8.662, 23.467], [-21.244, 8.642, 20.096], [-16.197, 3.895, 21.786], [-16.223, 5.786, 23.471], [-16.296, 5.798, 20.113], [-17.875, 6.749, 21.829], [-17.871, 8.676, 23.443], [-17.847, 8.64, 20.099], [-12.927, 3.892, 21.829], [-12.93, 5.819, 23.442], [-12.953, 5.783, 20.099], [-14.605, 6.751, 21.786], [-14.578, 8.642, 23.471], [-14.506, 8.655, 20.114], [-9.635, 3.898, 21.819], [-9.63, 5.805, 23.468], [-9.557, 5.785, 20.096], [-11.259, 6.743, 21.774], [-11.277, 8.634, 23.478], [-11.295, 8.676, 20.162], [-8.736, 2.851, 17.63], [-4.425, 2.872, 17.653], [-0.038, 2.836, 17.57], [-8.858, -0.006, 17.629], [-4.359, -0.02, 17.572], [0.025, 0.016, 17.653], [-11.01, 4.288, 17.478], [-6.609, 4.287, 17.466], [-2.175, 4.289, 17.469], [-10.984, 1.43, 17.466], [-6.583, 1.431, 17.478], [-2.224, 1.432, 17.469], [-10.996, 2.857, 15.43], [-6.598, 2.857, 15.43], [-2.199, 2.857, 15.43], [-10.996, 0.0, 15.43], [-6.598, 0.0, 15.43], [-2.199, 0.0, 15.43], [0.0, 4.285, 15.476], [-8.797, 4.285, 15.476], [-4.398, 4.285, 15.476], [0.0, 1.428, 15.476], [-8.797, 1.428, 15.476], [-4.398, 1.428, 15.476], [0.0, 2.857, 13.346], [-8.797, 2.857, 13.346], [-4.398, 2.857, 13.346], [0.0, 0.0, 13.346], [-8.797, 0.0, 13.346], [-4.398, 0.0, 13.346], [-2.199, 4.285, 13.333], [-10.996, 4.285, 13.333], [-6.598, 4.285, 13.333], [-2.199, 1.428, 13.333], [-10.996, 1.428, 13.333], [-6.598, 1.428, 13.333], [-2.199, 2.857, 11.227], [-10.996, 2.857, 11.227], [-6.598, 2.857, 11.227], [-2.199, 0.0, 11.227], [-10.996, 0.0, 11.227], [-6.598, 0.0, 11.227], [-4.398, 4.285, 11.222], [0.0, 4.285, 11.222], [-8.797, 4.285, 11.222], [-4.398, 1.428, 11.222], [0.0, 1.428, 11.222], [-8.797, 1.428, 11.222], [-4.398, 2.857, 9.11], [0.0, 2.857, 9.11], [-8.797, 2.857, 9.11], [-4.398, 0.0, 9.11], [0.0, 0.0, 9.11], [-8.797, 0.0, 9.11], [-6.598, 4.285, 9.133], [-2.199, 4.285, 9.133], [-10.996, 4.285, 9.133], [-6.598, 1.428, 9.133], [-2.199, 1.428, 9.133], [-10.996, 1.428, 9.133], [-6.598, 2.857, 7.035], [-2.199, 2.857, 7.035], [-10.996, 2.857, 7.035], [-6.598, 0.0, 7.035], [-2.199, 0.0, 7.035], [-10.996, 0.0, 7.035], [-8.797, 4.285, 6.987], [-4.398, 4.285, 6.987], [0.0, 4.285, 6.987], [-8.797, 1.428, 6.987], [-4.398, 1.428, 6.987], [0.0, 1.428, 6.987]]}}], "notes_on_the_results": {"notes": ["the sheet is chemically bound, by over 1 J/m², so mixed states may lie in its gap, and the barriers only say where the free sheet's edges would lie"]}, "run_times": ["starting structure from the learned potential PET-MAD, 2 runs (84 to 96 atoms): 34 to 52 s each on 16 vCPUs (AMD EPYC).", "r²SCAN+rVV10 relaxation in our DFT code (84 atoms): 430 s on 16 vCPUs (AMD EPYC).", "r²SCAN+rVV10 single point in our DFT code, 2 runs (84 to 96 atoms): 84 to 440 s each on 60 vCPUs (AMD EPYC).", "r²SCAN+rVV10 single points on the whole and its two parts in our DFT code (84 atoms): 156 s on 16 vCPUs (AMD EPYC).", "r²SCAN+rVV10 relaxation in our DFT code (96 atoms): 180 s on 60 vCPUs (AMD EPYC).", "r²SCAN+rVV10 single points on the whole and its two parts in our DFT code (96 atoms): 128 s on 60 vCPUs (AMD EPYC)."]}